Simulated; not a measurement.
{"formula": "V5CrRu2", "space_group": "I4/mmm", "property": "Bader charges", "method": {"name": "r²SCAN, with Bader's analysis of the density", "program": "our DFT code", "known_error": "In our tests on over 100 crystals, our DFT code's and VASP's mean charges of an element differed by 0.01 e in the median, and by about 0.3 e at most, in perchlorates, where our DFT code's match a calculation with all the electrons."}, "notes": ["Sites are numbered by element in the order of the structure's list, and are given only where an element's atoms differ by 0.05 e or more.", "A Bader charge is not an oxidation state: in a salt it's usually smaller, and in an alloy it also counts how the atoms share the space.", "Our own script averages the atoms' charges, and gives any maximum of the density on a bond between two like atoms of a non-metal or metalloid to those atoms.", "Electrons between the atoms, as in an electride, count as an atom's unless the density has a maximum there.", "The remaining notes are on the crystal's structure and ground state.", "r²SCAN puts the magnetic metals Cr, Fe and Co too low in energy beside many of their compounds, so one that has been made can seem unstable, most of all where that element is among its competing phases.", "r²SCAN can give a metal moments that are too large, or that the real one lacks, and can choose the wrong order."], "structure": {"cell": {"a": 4.181, "c": 11.905}, "sites": [["V", "2a", 0, 0, 0], ["V", "8g", 0, 0.5, 0.1215], ["Cr", "2b", 0, 0, 0.5], ["Ru", "4e", 0, 0, 0.2505]], "relaxed_in": "r²SCAN", "starting_structure": "a calculated one from the Alexandria database"}, "values": {"mean_charges_e": {"V": 0.59, "Cr": -0.44, "Ru": -1.26}, "charges_of_unlike_sites_e": {"V1": 0.25, "V2": 0.68}, "mean_basin_volumes_Å3": {"V": 10.9, "Cr": 13.7, "Ru": 18.0}}, "ground_state": {"method": "r²SCAN", "program": "our DFT code", "energy_above_hull_meV_per_atom": 22, "magnetic_order": "ferrimagnetic"}, "run_times": {"this_property": ["Our DFT code, r²SCAN single point with Bader charges (8 atoms, 864 k-points, spin-polarised): 1.9 min on 4 vCPUs (AMD EPYC)."]}}